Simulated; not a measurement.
{"film": "amorphous In–Ga oxide (In:Ga = 1:2)", "defect": "a proton", "series": "Protons in whole cells of amorphous In–Ga–Zn oxides, from film to film", "method": "Plane-wave PAW DFT in our DFT code, at the one k-point (¼, ¼, ¼) and at the film's own fixed lattice. r²SCAN found the structures, with the middle of a smooth cutoff at 330 eV in the searches and then at 540 eV. HSE06, DD-PBE0 and HISS are single points at those structures, at 510 eV. DD-PBE0 has 1/ε∞ = 0.284 of exact exchange, by the film's calculated ε∞, and HISS is a double range-separated hybrid. An even number of electrons was relaxed without spin, and then tested for a lower magnetic state in r²SCAN, but not in the hybrids. \"HSE06, relaxed\" has each structure converged again in HSE06. The search alone was at the k-point (½, ½, ½). A site is named by the metals about its O in the perfect film. The proton was relaxed from three starts on every O, and from more on the lower ones, with no anneal of the film. The hydride was relaxed in holes throughout the cell, and again about the lowest. A minimum or a hop wasn't kept if its atoms that move over 0.5 Å are 20 or more, and form a chain across the cell, and so join their own images. A glass can relax for good when it's disturbed. So at low or limiting minima the defect was undone and the film relaxed, and any gain of over 0.05 eV was added back there, and at each minimum that is nearer to that film than to the first. That test can miss a gain, so a low site may still owe some of its depth to one. It can also find a gain that a form hadn't taken, which puts that form too high. At −1, H was also searched throughout the cell as a hydroxyl beside two electrons that metals trap, mostly by drawing two metals together as the O between them made way. That search was at (¼, ¼, ¼), and passed over any form whose undoing left the glass itself lower. Each such form has its own correction for images. It had no hops, so how fast it arises is unknown. The table's energies are r²SCAN single points at 540 eV on the search's structures. An O's lowest minimum may also be one that the search for hops came upon, and the low sites were searched hardest. The cell's lowest were relaxed again at 540 eV. A linear fit of ours, of the hybrids' energies to interatomic distances, then picked any further minima of charge +1 that a hybrid might put under the lowest, and up to three of those were converged too. One was passed over if it lay in another relaxed film, or if its own or a neighbour's undoing showed a gain in r²SCAN, or by that fit one of over half its depth in a hybrid. No value is the fit's. A formation energy has the Fermi level at the same method's conduction edge, with the atoms at rest, counts O from ½O₂ and H from ½H₂, and has Kumagai and Oba's correction for a charge's images, as the mean over the cell's converged structures at that charge. The level is the Fermi level at which the lowest forms that were found at the two charges tie, wherever they lie in the cell. It's counted from that edge, so one in the gap is negative. Lengths, charges and harmonic wavenumbers are r²SCAN's. In, Ga and Zn count as bonded to O within 2.65, 2.35 and 2.5 Å, and to H within 2.45, 2.2 and 2.25. A bond to O is broken or made if it passes that by 0.15 Å on both sides.", "film's_making": "The film is modelled by 8 cubic, periodic and stoichiometric cells of 180 atoms, with no surface and no hydrogen of their own. A learned potential cooled each from a melt, at 10 K/ps from 1,900 to 700 K, at no pressure. r²SCAN relaxed the cells to zero pressure, though a cube keeps a shear stress of about 1 GPa, and aged them: it put a vacancy (neutral, and +2) or a proton at each O, or a hydride beside each metal atom, relaxed, undid that and relaxed again, and kept any form that was over 0.04 eV lower with no O–O or metal–metal bond. A wider search can still find lower ones. A sputtered or ALD film isn't made so, and its structure may differ.", "known_errors": "In six cells of different compositions, r²SCAN's search for the proton went on with more starts at every O and about 70% more hops, which lowered the lowest site in one, by 0.06 eV. An anneal by a learned potential, of 32 ps at up to 900 K, then led to a deeper site in two, by 0.12 and 0.18 eV (9 and 15% of the long-range barrier), or in all six, by up to 0.5, if changes that span the cell count. None of those cells was of lowered density. Some of a site's depth in a hybrid may be a gain of the film's that r²SCAN lacks. The remaining tests were of defects at single sites in such films. Forms in five compositions were relaxed again in cells eight times as large, in r²SCAN at the lower cutoff and with no new search. Some bare vacancies then gave their electrons to the band, and fell by 0.4 to 1.5 eV (30% of r²SCAN's gap or more), so the small cell can hold forms that a film wouldn't. They were all three neutral ones whose filled level lay within 0.3 eV of the conduction edge, three of 13 from there to 0.7, and seven of nine at +1 within 0.6, but none of 13 deeper forms. With electrons kept at the defect, 39 levels moved by 0.05 eV (root mean square; 4% of that gap), and 81 formation energies by 0.06, but 20 others, in which more than five atoms move over 0.5 Å, by 0.18 (15%). At the same structures, 16 r²SCAN levels differed in VASP by 0.04 eV, and 40 formation energies by 0.07 (root mean squares; 3 and 5% of the gap). From each method's conduction edge, 29 levels lay on average 0.57 eV higher in r²SCAN than in the RPA with G₀W₀'s edge, and 0.40 higher in HSE06 (19 and 14% of G₀W₀'s gap). DD-PBE0's and HISS's differed from the RPA's by 2 and 5% of it (root mean squares), though their gaps are 17% wider. Those tests were made before the hydroxyl was searched at −1. With about twice the starts its energy stayed within 0.05 eV at 17 of 24 sites, fell at six, by up to 0.3 eV (about 25% of r²SCAN's gap), and rose at one, by 0.4. A site then also starts from the whole cell's other minima, which lowered about one in eight, by a median of 0.3 eV and up to 1.2. Others may be missed by as much. In cells eight times as large, 20 forms with two electrons trapped beside one H were relaxed again too. Five of the nine whose filled level lay over r²SCAN's conduction edge or within 0.3 eV of it gave them to the band, but none of 11 deeper ones. With their electrons kept, their levels moved by 0.05 eV (root mean square; 3% of r²SCAN's gap). With the hydroxyl, 13 r²SCAN levels differed in VASP by 0.02 eV (2% of the gap), and 11 lay on average 0.57 eV over the RPA's, HSE06's 0.36 over, DD-PBE0's 0.04 under and HISS's 0.06 over (19, 12, 1 and 2% of G₀W₀'s gap). The correction for images puts its whole charge at the H, which by a model of two point charges lowers its level by about 0.02 eV.", "lab_check": "We found no measured thermodynamic level or formation energy of this defect in an amorphous film, so those and their trends with composition are unchecked. r²SCAN and HSE06 make H a shallow donor in crystalline ZnO, In₂O₃ and β-Ga₂O₃, as H or muonium is observed to be, while DD-PBE0 and HISS put its (+1/−1) level 0.3 eV under β-Ga₂O₃'s conduction edge. In dense amorphous InGaZnO₄ each method makes the lowest H⁺ stabler than the lowest H⁻ up to the conduction edge, in all eight cells, and in HSE06 no neutral atom was stable at any of 58 sites, as measured carriers and muons imply. A hydroxyl beside two trapped electrons, which was searched after that check, is stabler than the cell's lowest H⁺ at the edge in one of them in DD-PBE0 and HISS, and in none in r²SCAN or HSE06. With no bar set, H⁻'s filled level there (at the 50 or so sites where it stood out from the valence band) was on average 27% shallower in HSE06 than a measured state that grows with H but may be OH's, and 3 to 6% deeper in HISS and DD-PBE0. Five of hydrogen's harmonic wavenumbers in crystalline ZnO and In₂O₃ were 5.3% from measured ones in r²SCAN (root mean square, with the stretches' anharmonicity taken out), which just misses our bar of 5%. HSE06's gap of amorphous InGaZnO₄ is 21% under measured ones, and DD-PBE0's and HISS's are 8 to 9% over.", "cell": {"name": "cell 7", "atoms": "In24 Ga48 O108", "side_Å": 13.11, "film's_density_g/cm³": 5.82, "defects_per_cm³": "4e+20"}, "table_in_r²SCAN": {"columns": "the O and its metals; and at its lowest minimum, H's distances to that O and to the next in Å, the furthest move of an atom of the film in Å, and the energy. Energies are in eV, over the table's lowest.", "rows": ["73 InGa2 0.981 1.80 0.4 1.18", "74 InGa2 0.989 1.77 0.4 1.43", "75 InGa2 0.981 2.05 0.8 0.94", "76 InGa2 0.973 2.53 0.2 1.47", "77 InGa2 1.051 1.45 0.8 0.65", "78 InGa2 0.976 2.08 0.7 0.81", "79 In3 1.022 1.53 1.4 0.63", "80 InGa2 0.974 2.06 0.3 1.32", "81 InGa2 1.011 1.57 0.6 0.87", "82 In3Ga 0.997 1.66 0.6 0.78", "83 In2Ga 0.967 2.36 0.5 0.29", "84 Ga2 0.980 2.14 0.2 0.55", "85 In2Ga 0.975 2.33 0.6 0.82", "86 Ga3 0.979 2.35 0.4 0.87", "87 InGa3 0.991 1.93 0.4 1.72", "88 InGa2 1.022 1.61 0.3 0.89", "89 Ga3 0.979 2.10 0.4 1.11", "90 Ga3 0.971 2.63 0.5 1.15", "91 InGa2 0.976 2.22 0.4 1.59", "92 InGa2 1.003 1.75 0.6 1.43", "93 InGa2 1.009 1.78 0.4 1.50", "94 Ga3 1.019 1.64 0.5 0.71", "95 In2Ga 0.976 2.06 0.6 0.42", "96 InGa2 0.976 2.21 0.7 0.62", "97 In2Ga 0.971 2.62 0.2 0.48", "98 In2Ga 0.973 2.34 0.6 0.95", "99 In2Ga2 1.002 1.66 0.8 0.75", "100 In3Ga 0.988 2.06 0.6 1.77", "101 InGa2 0.998 1.68 1.3 0.64", "102 In2Ga 1.005 1.52 0.4 0.72", "103 Ga4 0.985 1.94 0.6 2.12", "104 In2Ga 0.970 2.31 0.4 1.01", "105 Ga3 1.002 1.78 0.4 1.05", "106 InGa2 1.008 1.57 0.8 0.72", "107 InGa2 0.987 1.88 0.3 1.01", "108 In3Ga 0.994 1.84 0.6 0.64", "109 In3 0.999 1.77 0.3 0.83", "110 Ga3 1.067 1.45 0.9 0.94", "111 In2Ga2 0.977 1.93 0.6 1.03", "112 In2Ga 0.979 2.09 0.8 0.86", "113 InGa2 0.973 2.36 0.5 0.95", "114 Ga2 1.023 1.52 0.8 0.99", "115 Ga3 1.012 1.61 0.6 0.74", "116 In2Ga 0.978 2.07 0.5 0.55", "117 In2Ga 1.016 1.56 0.6 1.23", "118 InGa2 1.028 1.51 0.6 1.05", "119 Ga3 0.996 1.79 1.7 0.62", "120 InGa2 0.984 1.96 0.8 0.82", "121 In2Ga 0.980 2.16 0.2 0.68", "122 Ga3 0.989 1.74 0.5 0.58", "123 In3Ga 0.975 1.82 0.5 0.81", "124 In2Ga2 0.985 1.72 0.5 0.93", "125 In3Ga 0.988 1.72 0.7 1.71", "126 Ga3 1.052 1.56 0.7 1.04", "127 InGa2 1.015 1.54 0.9 1.09", "128 In2Ga2 0.974 2.30 0.7 0.81", "129 Ga3 0.982 2.20 1.4 1.44", "130 In2Ga 0.974 2.14 1.2 0.83", "131 InGa2 1.067 1.41 0.6 1.22", "132 InGa2 1.052 1.44 0.9 0.86", "133 In2Ga 0.973 2.45 0.3 1.28", "134 In2Ga 0.996 1.68 0.3 0.80", "135 InGa2 0.975 2.00 0.2 1.39", "136 In2Ga2 1.008 1.60 0.5 1.31", "137 InGa2 1.012 1.71 0.3 1.23", "138 In2Ga 0.985 1.71 1.4 0.00", "139 In2Ga 0.975 1.84 0.2 1.03", "140 Ga3 1.004 1.66 0.6 1.06", "141 In3Ga 0.975 1.75 0.5 1.30", "142 Ga3 0.981 1.96 0.6 1.66", "143 Ga3 0.988 2.05 0.3 0.89", "144 In2Ga2 0.978 2.02 0.5 1.79", "145 InGa2 0.970 2.18 1.7 0.62", "146 InGa2 0.969 2.55 1.0 0.63", "147 In2Ga 1.010 1.63 0.3 1.31", "148 InGa2 0.969 2.22 0.2 0.45", "149 InGa3 0.987 1.59 0.6 1.73", "150 InGa2 0.992 1.79 0.3 0.53", "151 InGa2 0.982 2.15 0.3 1.11", "152 InGa2 0.978 2.16 0.7 0.63", "153 InGa3 0.975 2.26 0.8 1.46", "154 InGa3 0.972 2.22 0.6 1.30", "155 InGa2 0.990 1.93 0.6 0.81", "156 Ga3 1.012 1.65 1.3 0.61", "157 Ga3 0.985 1.88 0.7 1.15", "158 InGa2 0.967 2.46 1.0 1.33", "159 InGa2 0.982 2.17 0.4 1.03", "160 InGa2 0.997 1.74 0.7 1.11", "161 InGa3 0.993 1.85 0.5 1.56", "162 InGa2 1.067 1.40 0.4 0.78", "163 InGa2 0.972 2.18 0.3 1.35", "164 Ga3 0.990 1.74 0.6 1.13", "165 InGa2 0.994 1.66 0.4 0.84", "166 In2Ga2 0.998 1.74 0.7 1.52", "168 InGa3 0.969 2.12 0.8 0.97", "170 InGa2 0.992 1.76 0.3 0.48", "171 In2Ga2 0.970 2.02 0.6 1.89", "172 InGa2 0.976 2.17 1.5 0.12", "173 InGa2 0.978 2.34 0.3 1.86", "174 InGa2 0.991 1.92 0.5 1.01", "175 InGa2 0.968 2.23 0.4 1.44", "176 In2Ga2 0.976 2.10 1.0 1.37", "177 In2Ga 0.994 1.70 0.7 0.52", "178 InGa2 0.977 2.01 0.7 0.49", "179 In2Ga2 0.986 1.76 0.5 0.96"], "mean_eV": 1.01, "standard_deviation_eV": 0.4, "mean_by_metals_eV": {"In2Ga": "0.77 at 18 sites", "InGa2": "0.98 at 43 sites", "Ga3": "0.98 at 17 sites", "In3Ga": "1.17 at 6 sites", "In2Ga2": "1.24 at 10 sites", "InGa3": "1.46 at 6 sites"}}, "O_on_which_no_minimum_was_kept": {"InGa2": 2, "In3Ga": 1}, "cell's_gap_eV": {"r²SCAN": 1.77, "HSE06": 2.87, "DD-PBE0": 3.91, "HISS": 3.87, "HSE06, relaxed": 2.91}, "lowest_at_charge_+1": [{"site": "O 138 (In2Ga)", "its_metals_in_the_perfect_film_(and_how_many_O_each_has)": "Ga at 1.80 Å (4 O), In at 2.02 Å (6 O), In at 2.22 Å (7 O)", "hydrogen_is": "a hydroxyl", "hydrogen": [{"nearest_O_Å": 0.985, "next_O_Å": 1.71, "between_those_O_Å": 2.68, "nearest_O's_metals": "Ga at 1.91 Å (5 O), In at 2.09 Å (6 O)", "Bader_charge_e": 0.62}], "H's_wavenumbers_cm⁻¹": [3305, 1245, 706], "film's_change": {"furthest_move": "Ga by 1.39 Å", "move_over_0.5_Å": "5 Ga, 9 O and 1 In", "bonds_broken": "3 In–O and 6 Ga–O", "bonds_made": "3 In–O and 4 Ga–O"}, "atoms_within_3.5_Å_xyz": "H 0.00 0.00 0.00; O -0.71 -0.61 0.31; O 1.45 0.78 -0.46; Ga 0.01 -1.35 1.92; In -2.38 -0.46 -0.92; O 1.62 -1.97 1.03; O 0.35 0.24 2.75; Ga 1.78 0.18 -2.20; Ga 1.05 2.67 -0.31; Ga 2.64 0.52 1.12; O 1.06 -1.58 -2.22; Ga 1.58 -2.59 -0.74; O -0.21 3.08 1.00; O -1.52 0.11 -2.90; O -0.08 2.76 -1.80; O -2.85 1.62 -0.39", "formation_energy_eV": {"r²SCAN": -1.13, "HSE06": -0.92, "DD-PBE0": -0.5, "HISS": -0.61, "HSE06, relaxed": -0.93}}, {"site": "O 172 (InGa2)", "its_metals_in_the_perfect_film_(and_how_many_O_each_has)": "Ga at 1.87 Å (4 O), Ga at 1.95 Å (6 O), In at 2.14 Å (5 O)", "hydrogen_is": "a hydroxyl", "hydrogen": [{"nearest_O_Å": 0.976, "next_O_Å": 2.17, "between_those_O_Å": 3.06, "nearest_O's_metals": "Ga at 1.87 Å (4 O), Ga at 1.96 Å (6 O)", "Bader_charge_e": 0.64}], "H's_wavenumbers_cm⁻¹": [3572, 968, 687], "film's_change": {"furthest_move": "In by 1.48 Å", "move_over_0.5_Å": "1 In and 5 O", "bonds_broken": "3 In–O", "bonds_made": "4 In–O"}, "atoms_within_3.5_Å_xyz": "H 0.00 0.00 0.00; O 0.40 -0.49 0.74; O -0.10 1.74 -1.30; O -1.57 -0.74 -1.45; Ga 1.43 0.62 1.85; Ga -0.83 -1.72 1.65; O -2.47 -0.96 1.02; In -0.65 0.39 -2.95; O 2.50 -0.19 -1.91; O 2.90 0.96 0.84; Ga -1.12 -2.49 -1.75; Ga -3.27 -0.27 -0.57; O 0.92 2.28 2.33; O -2.00 1.90 1.98; O -0.89 -0.64 3.25; O -1.10 -3.26 -0.05", "formation_energy_eV": {"r²SCAN": -1.0, "HSE06": -0.84, "DD-PBE0": -0.44, "HISS": -0.64, "HSE06, relaxed": -0.81}}], "lowest_H⁻_at_charge_−1,_from_170_starts": [{"hydrogen_is": "H on metal", "hydrogen": [{"nearest_O_Å": 2.381, "its_metals": "Ga at 1.52 Å (3 O)", "Bader_charge_e": -0.35}], "H's_wavenumbers_cm⁻¹": [2101, 667, 554], "film's_change": {"furthest_move": "O by 0.74 Å", "move_over_0.5_Å": "3 O", "bonds_broken": "1 In–O and 2 Ga–O", "bonds_made": "1 Ga–O"}, "atoms_within_3.5_Å_xyz": "H 0.00 0.00 0.00; Ga -0.22 -1.07 -1.05; O -0.13 0.26 2.36; O -2.08 1.14 -0.96; Ga -0.61 1.97 1.85; O 0.22 -2.75 -0.49; O 0.92 -0.82 -2.57; O -0.16 2.87 0.34; O 2.89 0.43 -0.62; Ga 1.16 -1.12 2.58; O -1.74 -1.48 -2.08; Ga -3.15 0.73 0.50; O 2.53 -1.61 1.40; In -0.84 2.80 -1.66; Ga 2.42 2.18 -0.90; O 1.19 2.32 -2.25; O -3.09 -1.00 1.19; O -0.18 -2.40 2.51", "formation_energy_eV": {"r²SCAN": 0.66, "HSE06": 0.56, "DD-PBE0": 0.12, "HISS": 0.24, "HSE06, relaxed": 0.52}}, {"hydrogen_is": "H on metal", "hydrogen": [{"nearest_O_Å": 2.64, "its_metals": "Ga at 1.56 Å (4 O)", "Bader_charge_e": -0.41}], "H's_wavenumbers_cm⁻¹": [1887, 772, 536], "film's_change": {"furthest_move": "O by 1.42 Å", "move_over_0.5_Å": "1 O and 1 Ga", "bonds_broken": "1 Ga–O", "bonds_made": "1 Ga–O"}, "atoms_within_3.5_Å_xyz": "H 0.00 0.00 0.00; Ga -0.53 0.32 -1.43; Ga 0.42 0.36 2.54; O 0.88 1.93 1.57; O 0.91 -0.78 -2.37; O -1.54 2.03 -0.82; O -1.39 0.95 2.38; O -1.96 -0.69 -2.07; O 2.22 -0.46 1.89; O 0.08 -1.54 2.66; Ga 2.28 -1.51 -1.42; In -1.10 2.66 1.10; Ga 1.54 -2.19 1.72; O 1.69 -2.76 -0.09; O -0.15 1.40 -2.97", "formation_energy_eV": {"r²SCAN": 0.95, "HSE06": 0.83, "DD-PBE0": 0.39, "HISS": 0.42, "HSE06, relaxed": 0.78}}], "level_(+1/−1)_with_H⁻_alone_at_−1,_from_the_conduction_edge_eV": {"r²SCAN": 0.89, "HSE06": 0.74, "DD-PBE0": 0.31, "HISS": 0.44, "HSE06, relaxed": 0.73}, "methods_agree_on_its_sign": true, "lowest_hydroxyls_beside_two_trapped_electrons_at_charge_−1,_from_373_starts": [{"hydrogen_is": "a hydroxyl", "hydrogen": [{"nearest_O_Å": 0.986, "next_O_Å": 1.87, "between_those_O_Å": 2.83, "nearest_O's_metals": "Ga at 1.91 Å (6 O), In at 2.25 Å (6 O), In at 2.61 Å (5 O)", "Bader_charge_e": 0.62}], "trapped_electrons": {"of_the_highest_filled_level": "In with 3 O has 24% (and gains 0.66 e), In with 5 O has 15% (and gains 0.40 e)", "closest_of_those_metals": "In–In at 2.76 Å, against 3.19 in the perfect film"}, "H's_wavenumbers_cm⁻¹": [3338, 1013, 837], "film's_change": {"furthest_move": "O by 0.91 Å", "move_over_0.5_Å": "5 O and 1 In", "bonds_broken": "3 In–O", "bonds_made": "3 In–O and 1 Ga–O"}, "atoms_within_3.5_Å_xyz": "H 0.00 0.00 0.00; O -0.28 -0.94 -0.06; O 1.02 1.57 -0.01; Ga 1.05 -2.13 0.63; O -1.67 1.50 -1.01; O 2.39 -0.64 1.12; Ga -0.27 2.63 -0.68; Ga 2.66 0.85 -0.04; In -1.75 -1.87 1.36; O 0.37 -1.61 2.43; O -2.49 0.13 1.65; In -2.11 -0.21 -2.26; In -0.23 -2.23 -2.34; Ga -3.07 1.10 0.16; O 1.32 -0.85 -2.98; O 1.85 -2.60 -1.14; Ga 1.76 -0.15 2.89", "formation_energy_eV": {"r²SCAN": 0.39, "HSE06": 0.17, "DD-PBE0": -0.24, "HISS": -0.03, "HSE06, relaxed": 0.14}}, {"hydrogen_is": "a hydroxyl", "hydrogen": [{"nearest_O_Å": 0.982, "next_O_Å": 2.06, "between_those_O_Å": 2.93, "nearest_O's_metals": "Ga at 1.94 Å (4 O), Ga at 2.04 Å (6 O), In at 2.46 Å (3 O)", "Bader_charge_e": 0.64}], "trapped_electrons": {"of_the_highest_filled_level": "In with 3 O has 35% (and gains 0.89 e)"}, "H's_wavenumbers_cm⁻¹": [3461, 914, 778], "film's_change": {"furthest_move": "O by 0.73 Å", "move_over_0.5_Å": "2 O", "bonds_broken": "2 In–O", "bonds_made": "1 In–O"}, "atoms_within_3.5_Å_xyz": "H 0.00 0.00 0.00; O 0.51 -0.55 0.63; O 0.05 1.46 -1.45; O -1.34 -1.04 -1.58; Ga 1.61 0.49 1.85; Ga -0.63 -1.97 1.53; O -2.29 -1.24 0.88; In 2.57 -1.08 -0.61; O -1.78 1.65 1.84; In -0.26 -0.04 -3.12; O 3.03 0.61 0.70; Ga -3.11 -0.62 -0.73; O -0.67 -0.84 3.08; O 2.05 -0.29 -2.60; O 1.15 2.17 2.27; In -1.56 2.75 -1.26; Ga -0.91 -2.79 -1.88", "formation_energy_eV": {"r²SCAN": 0.55, "HSE06": 0.34, "DD-PBE0": -0.05, "HISS": 0.19, "HSE06, relaxed": 0.29}, "notes": ["Here, in r²SCAN, the highest filled level lies over the conduction edge or within 0.3 eV of it, so in a larger cell the band may take its electrons."]}, {"hydrogen_is": "a hydroxyl", "hydrogen": [{"nearest_O_Å": 0.979, "next_O_Å": 2.04, "between_those_O_Å": 2.96, "nearest_O's_metals": "Ga at 1.94 Å (3 O), Ga at 2.00 Å (5 O)", "Bader_charge_e": 0.59}], "trapped_electrons": {"of_the_highest_filled_level": "Ga with 3 O has 23% (and gains 0.69 e), In with 5 O has 17% (and gains 0.50 e)", "closest_of_those_metals": "Ga–In at 2.62 Å, against 3.51 in the perfect film"}, "H's_wavenumbers_cm⁻¹": [3498, 1044, 898], "film's_change": {"furthest_move": "O by 2.92 Å", "move_over_0.5_Å": "4 O and 3 Ga", "bonds_broken": "2 In–O and 4 Ga–O", "bonds_made": "3 Ga–O"}, "atoms_within_3.5_Å_xyz": "H 0.00 0.00 0.00; O -0.36 0.73 -0.55; O 0.17 -1.90 0.70; O 2.14 0.52 0.17; Ga -1.44 -0.36 -1.72; Ga 1.35 1.24 -1.44; O 0.15 -1.25 -2.13; O -2.43 -1.48 -0.36; In 1.63 1.62 1.91; O -2.12 0.39 2.19; Ga 1.85 -2.46 0.23; In -0.40 -1.38 2.76; O -0.29 2.68 1.63; Ga -2.01 2.09 1.31; Ga -1.25 -2.99 0.10; O 0.93 0.12 3.17", "formation_energy_eV": {"r²SCAN": 0.59, "HSE06": 0.43, "DD-PBE0": 0.04, "HISS": 0.26, "HSE06, relaxed": 0.39}, "notes": ["The film doesn't go back once this form is undone, but in r²SCAN stays 1.47 eV over where it began, which could hide a gain of its own."]}], "that_level_with_the_lower_of_H⁻_and_a_hydroxyl_beside_two_trapped_electrons_eV": {"r²SCAN": 0.76, "HSE06": 0.55, "DD-PBE0": 0.13, "HISS": 0.3, "HSE06, relaxed": 0.53}, "methods_agree_on_that_one's_sign": true, "notes": ["The defect was undone at 78 minima of charge +1, and the film gained under 0.05 eV at each."], "run_times": ["rough r²SCAN relaxations of a search, in our DFT code, 84 runs (180 to 181 atoms): 8 to 69 s each on one H200.", "r²SCAN single points at the search's sites, with the search for lower states, in our DFT code, 5 runs (181 atoms): 46 to 114 s each on one H200.", "r²SCAN single points at the search's sites, with the search for lower states, in our DFT code (181 atoms): 14 s on one H100.", "r²SCAN relaxation and single point, in our DFT code, 8 runs (180 to 181 atoms): 11 to 19 s each on one H200.", "single points in HSE06, DD-PBE0, HISS, with the search for lower states, in our DFT code, 20 runs (180 to 181 atoms): 37 to 53 s each on one H200.", "HSE06 relaxation and single point, in our DFT code, 8 runs (180 to 181 atoms): 20 to 33 s each on one H200.", "single points in r²SCAN, HSE06, DD-PBE0, HISS, with the search for lower states, in our DFT code (180 atoms): 136 s on one H200.", "single points in HSE06, with the search for lower states, in our DFT code (180 atoms): 41 s on one H200.", "the whole cell's rough r²SCAN force constants, by finite differences, in our DFT code, 17 runs (181 atoms): 121 to 172 s each on one H200.", "r²SCAN saddle search and single point, in our DFT code, 12 runs (181 atoms): 13 to 19 s each on one H200.", "HSE06 saddle search and single point, in our DFT code, 12 runs (181 atoms): 26 to 66 s each on one H200.", "the molecule H₂ in each method, in our DFT code (2 atoms): 43 s on one H200.", "r²SCAN relaxation and single point, in our DFT code, 5 runs (180 to 181 atoms): 179 to 223 s each on 8 vCPUs (AMD EPYC).", "single points in HSE06, DD-PBE0, HISS, with the search for lower states, in our DFT code, 8 runs (181 atoms): 39 to 67 s each on one H100.", "HSE06 relaxation and single point, in our DFT code, 4 runs (181 atoms): 24 to 31 s each on one H100.", "the whole cell's rough r²SCAN force constants, by finite differences, in our DFT code, 5 runs (181 atoms): 143 to 174 s each on one H100.", "r²SCAN saddle search and single point, in our DFT code, 4 runs (181 atoms): 220 to 743 s each on 8 vCPUs (AMD EPYC, Intel Xeon).", "HSE06 saddle search and single point, in our DFT code, 4 runs (181 atoms): 30 to 46 s each on one H100.", "r²SCAN force constants by finite differences, in our DFT code, 7 runs (181 atoms): 10 to 16 s each on one H200.", "r²SCAN force constants by finite differences, in our DFT code, 4 runs (181 atoms): 344 to 731 s each on 8 vCPUs (AMD EPYC, Intel Xeon).", "rough r²SCAN relaxations of a search, in our DFT code, 99 runs (180 to 181 atoms): 133 to 3,262 s each on 4 vCPUs (AMD EPYC, Intel Xeon)."]}